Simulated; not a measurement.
{"formula": "Ba5AgIn4", "space_group": "P4/mmm", "property": "relaxed structure and formation energy", "method": {"name": "r²SCAN", "program": "dft", "known_error": "On alloys and other crystals with few anions or none in our tests, it missed measured formation enthalpies by 0.05 eV per atom and volumes by 1.5% on average. Its competing phases and elements may have used any of our builds. Put on one zero, their energies agreed within 0.13 meV per atom in nine of ten, but about one magnetic run in fifty ended in another state."}, "notes": ["A learned potential took the relaxation's first steps, and DFT finished it. No distortion of lower symmetry was looked for, except any that an order of spins or orbitals brings, so the crystal may be unstable against one.", "The hull is built from a list of measured and predicted phases of these elements, in the same method. Most of those were relaxed by a learned potential and then loosely by DFT, which in a few left the potential's cell as it was.", "In our tests the cohesive energies of 22 transition metals missed by 0.4 eV per atom on average, and a compound carries its elements' errors in proportion.", "The states at the Fermi level are averaged over about 0.1 eV.", "A label such as Ba1 counts that element's sites, in the structure's order.", "The formation energy is relative to bcc Ba, fcc Ag and tetragonal In.", "Our list of phases has no other structure of this formula, so none was compared."], "structure": {"cell": {"a": 4.23, "c": 21.139}, "sites": [["Ba", "1a", 0, 0, 0], ["Ba", "2g", 0, 0, 0.2026], ["Ba", "2g", 0, 0, 0.4035], ["Ag", "1d", 0.5, 0.5, 0.5], ["In", "2h", 0.5, 0.5, 0.1045], ["In", "2h", 0.5, 0.5, 0.3018]], "relaxed_in": "r²SCAN", "before_relaxation": {"source": "a calculated one from the Alexandria database", "space_group": "P4/mmm", "cell": {"a": 4.279, "c": 20.928}, "sites": [["Ba", "1a", 0, 0, 0], ["Ba", "2g", 0, 0, 0.2024], ["Ba", "2g", 0, 0, 0.4028], ["Ag", "1d", 0.5, 0.5, 0.5], ["In", "2h", 0.5, 0.5, 0.1047], ["In", "2h", 0.5, 0.5, 0.3008]]}}, "values": {"formation_energy_eV_per_atom": -0.458, "energy_above_hull_meV_per_atom": 59, "cohesive_energy_eV_per_atom": 2.72, "band_gap_eV": 0.0, "states_at_fermi_level_per_eV_per_atom": 0.67, "unenhanced_sommerfeld_coefficient_mJ_per_K2_per_mol_of_atoms": 1.57, "density_g_per_cm3": 5.5, "volume_Å3_per_atom": 37.83, "magnetic_order": "none", "dimensions_of_bonding": 3, "is_polar": false, "nearest_neighbours_Å": {"Ba–Ag": 3.62, "Ba–In": 3.64}, "neighbours": {"Ba1": "8 In at 3.72 Å and 6 Ba (4 at 4.23 and 2 at 4.28 Å)", "Ba2": "8 In (4 at 3.64 and 4 at 3.65 Å) and 6 Ba (4 at 4.23, 1 at 4.25 and 1 at 4.28 Å)", "Ba3": "4 Ag at 3.62 Å, 4 In at 3.68 Å and 6 Ba (1 at 4.08, 4 at 4.23 and 1 at 4.25 Å)", "Ag": "8 Ba at 3.62 Å [cube]", "In1": "8 Ba (4 at 3.64 and 4 at 3.72 Å)", "In2": "8 Ba (4 at 3.65 and 4 at 3.68 Å)"}, "lowest_mixture_of_other_formulas": [{"formula": "BaIn", "space_group": "Cmcm", "share_of_atoms": 0.8, "formation_energy_eV_per_atom": -0.579, "structure_is_from": "the Materials Project"}, {"formula": "BaAg", "space_group": "Pnma", "share_of_atoms": 0.2, "formation_energy_eV_per_atom": -0.267, "structure_is_from": "the Materials Project"}], "energy_above_that_mixture_meV_per_atom": 59}, "notes_on_the_results": {"notes": ["The relaxed crystal is itself among the listed phases, one from Alexandria.", "No moments survive from a start with parallel spins."]}, "run_times": {"relaxation_and_ground_state": ["The learned potential PET-MAD, first guess at the structure, which DFT may not use (10 atoms): 14 s on 4 vCPUs (AMD EPYC).", "r²SCAN single point, 3 runs (10 atoms): from 10 s (98 k-points, light settings) to 25 s (32 k-points, spin-polarised) on 4 vCPUs (AMD EPYC), summing to 59 s.", "r²SCAN relaxation, 2 runs (10 atoms): 14 s (98 k-points, 6 steps) and 19 s (256 k-points, 5 steps) on 16 vCPUs (AMD EPYC).", "r²SCAN single point with band energies (10 atoms, 128 k-points, bands at 77 k-points): 13 s on 16 vCPUs (AMD EPYC).", "Together these used 17 vCPU-minutes."]}}